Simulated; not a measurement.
{"step": "Mo(Cp)* → Mo* + (Cp)*", "abbreviations": {"Cp": "cyclopentadienyl, C5H5"}, "face": "Mo(321)", "about": "Part of a network of reactions for the thermal atomic layer deposition of Mo on itself. The slab was cut from the crystal at rev-vdW-DF2's lattice (a = 3.149 Å), and is 8.2 Å thick, with its lowest 45% of atoms held. It has narrow (110) terraces, between close-packed steps. In rev-vdW-DF2's tests of this slab with Cl, CO and an adatom, a finer k-mesh than the energies' moved an energy of adsorption by up to 0.02 eV (0.9%), a wider cell (where the site was the same) by 0.010 eV (0.5%), and more held layers by 0.007 eV (0.4%), where the percentages are of those energies' mean size.", "method": "Plane-wave PAW DFT in our DFT code. rev-vdW-DF2 made the structures and vibrations, from starts that learned potentials proposed, and r²SCAN+rVV10, optB88-vdW and RPBE are single points on those structures. optB88-vdW is close kin to rev-vdW-DF2, so their agreement shows little, and RPBE has no dispersion, so it binds large fragments too weakly. A star marks what is adsorbed. Each fragment is alone in its cell on a clean face, where a film that grows is crowded and rough. Energies are electronic, with no zero-point energy unless they say so. The slab is Mo66, with its lowest 30 atoms held, in a cell of 1.11 nm² by 25 Å, with a dipole correction. Its k-mesh is 2×2 shifted for structures and 3×3 for energies, which are extrapolated from a Gaussian smearing of 0.2 eV. Each energy had a search for lower electronic states. rev-vdW-DF2's also tested for a magnet, and the other methods have spin only where it found one. Wavenumbers are with the slab held still, so by the reduced mass the stretch of a bond to one of its atoms is too low, by up to about half where that atom is much the lighter. Reactants and products are each at their lowest found, and apart, from runs that aren't among those timed here. Atoms count as bonded within 1.22 times the sum of their covalent radii plus 0.1 Å, and hollows of different stacking aren't told apart.", "search": "The learned potential PET-MAD began 32 scans, and refined the lowest, which it also tried at 24 other places. Another learned potential climbed from 32 copies of the lowest tops. DFT tried 2 of the lowest paths, and a lower one may exist. Moves between sites and conformers are taken to be faster than the step. One calculator jumped between all these structures, which is the likely cause of any warning on its trajectory's energy.", "known_errors": ["Against 15 barriers of small molecules on Ru, Rh, Ir and NiAl, derived from measurements (three are those of functionals that match molecular beams, one of them RPBE), the mean absolute error was 0.41 eV (46% of the mean size) in rev-vdW-DF2, 0.50 (55%) in r²SCAN+rVV10, 0.35 (39%) in optB88-vdW and 0.16 (18%) in RPBE. On average rev-vdW-DF2 put the 7 from the gas 0.56 eV (77%) too low, the 5 splittings on the surface 0.29 eV (31%) too low and the 3 recombinations 0.28 eV (22%) too high. In rev-vdW-DF2, 29 differences between them of over 0.2 eV (0.87 on average) were 58% off, and 86% had the right sign. So rev-vdW-DF2 missed our pass mark (0.2 eV and 25%, with differences under 50% off and 85% right in sign). RPBE met it. Trends between faces are barely tested. No measured case had a halogen, a precursor or a large ligand, or was on Mo or a silicide.", "In all 26 whole reactions that were checked against tabulated enthalpies (of metal halides, carbonyls and RuO₄), all four methods put the way from the gaseous precursor to the film too far uphill, by a mean 1.6 to 1.9 eV a molecule (47% to 57% of the mean size). Their spread doesn't show this error, and how it's shared among the steps is unknown.", "A random 162 steps were searched again on PET-MAD alone, about three times as hard and from another seed. In rev-vdW-DF2 its top was over 0.1 eV lower (about 14% of a typical barrier) in 24, and that much higher in 11. Only 10 of the lower ones were converged saddles that lead to the products, and those were at most 0.5 eV lower.", "As a test of the program alone, VASP made r²SCAN+rVV10 single points on the same structures for 1099 steps of smaller fragments without spin. Its barriers differed from our DFT code's by a mean 0.004 eV (0.6% of their mean size), and by at most 0.03."], "outcome": "The top is a saddle that was converged on DFT's forces, with a negative curvature along its mode. DFT relaxations from its two sides gave the structures before and after it. Those could stop at 0.05 eV/Å, so either may be a shelf and no true minimum.", "top_above_the_reactants_eV": {"r²SCAN+rVV10": 0.43, "optB88-vdW": 0.25, "RPBE": 0.13}, "reaction_energy_eV": {"rev-vdW-DF2": -0.15, "r²SCAN+rVV10": -0.15, "optB88-vdW": -0.34, "RPBE": -0.66, "range": "0.51 eV, 157% of their mean size (0.19 eV without RPBE)", "signs": "agree"}, "rates": {"about": "By transition-state theory, at kT/h over the highest in free energy of the top and the two sides, with no tunnelling, diffusion or count of equivalent paths. Where two fragments meet, a constant is per site, and is to be multiplied by both coverages. The adsorbate's atoms vibrate harmonically on a rigid slab, with imaginary modes and those under 50 cm⁻¹ raised to that, which understates the entropy of what is loosely bound.", "°C": [200, 300, 400], "forward": {"rev-vdW-DF2_zero_point_change_to_the_top_eV": 0.03, "rev-vdW-DF2_prefactor_over_the_top_at_300_°C_per_s": "9.2e+12", "log10_rate_constant_per_s": {"rev-vdW-DF2": [8.7, 9.4, 10.0], "r²SCAN+rVV10": [8.0, 8.9, 9.5], "optB88-vdW": [10.0, 10.5, 10.9], "RPBE": [11.2, 11.6, 11.8], "range": [3.2, 2.7, 2.3], "range_without_RPBE": [2.0, 1.6, 1.4]}}, "backward": {"rev-vdW-DF2_zero_point_change_to_the_top_eV": -0.1, "rev-vdW-DF2_prefactor_over_the_top_at_300_°C_per_s": "8.4e+11", "log10_rate_constant_per_s": {"rev-vdW-DF2": [7.4, 8.2, 8.8], "r²SCAN+rVV10": [6.8, 7.7, 8.4], "optB88-vdW": [6.7, 7.6, 8.3], "RPBE": [4.6, 5.9, 6.8], "range": [2.8, 2.3, 2.0], "range_without_RPBE": [0.7, 0.6, 0.5]}}}, "in_rev-vdW-DF2": {"apart": {"Mo(Cp)*": "Mo to 6 Mo; C to 1 Mo (×2); C to 3 Mo (×2); H to 1 Mo (×2)", "Mo*": "Mo to 6 Mo", "(Cp)*": "C to 1 Mo (×4); C to 2 Mo"}, "along_the_path": {"before": {"eV_against_the_top_on_the_structures_mesh": -0.08, "parting_Mo1–C8_Å": 2.63, "bonded": "Mo to 6 Mo; C to 2 Mo (×3); C to 1 Mo (×2)"}, "top": {"eV_against_the_top_on_the_structures_mesh": 0.0, "parting_Mo1–C8_Å": 3.08, "bonded": "Mo to 6 Mo; C to 2 Mo (×3); C to 1 Mo (×2)"}, "after": {"eV_against_the_top_on_the_structures_mesh": -0.16, "parting_Mo1–C8_Å": 3.69, "bonded": "Mo to 6 Mo; C to 2 Mo (×4); C to 1 Mo"}}, "at_the_top": {"bonds_to_the_slab_Å": {"Mo1–Mo(s)": [2.41, 2.52, 2.71, 2.86, 2.98, 3.12], "C2–Mo(s)": [2.34, 2.44], "C4–Mo(s)": [2.36, 2.41], "C6–Mo(s)": [2.25], "C8–Mo(s)": [2.31], "C10–Mo(s)": [2.39, 2.56]}, "own_bonds_Å": {"C2–C4": 1.5, "C4–C6": 1.49, "C6–C8": 1.48, "C2–C10": 1.49, "C8–C10": 1.46}, "bader_charge_e": -1.17, "bader_charges_e": {"Mo1": -0.07, "C2": -0.28, "C4": -0.31, "C6": -0.22, "C8": -0.2, "C10": -0.23}, "work_function_eV": {"clean": 4.45, "with_it": 3.96}, "d_band_centre_of_the_bonded_atoms_when_clean_eV": -0.19, "largest_move_of_a_slab_atom_Å": 0.18, "wavenumbers_cm-1": "52i 89 107 138 177 210 257 300 343 500 538 666 693 703 736 762 843 871 881 895 923 994 1005 1172 1198 1216 1266 1291 2856 2993 3026 3052 3054", "structure_Å": "Mo1 0.00 0.00 0.72; C2 -1.61 4.83 1.57; H3 -2.49 5.19 2.12; C4 -0.24 5.30 1.93; H5 -0.08 6.11 2.64; C6 0.64 4.09 2.03; H7 1.45 4.06 2.76; C8 -0.18 2.90 1.72; H9 -0.05 1.99 2.33; C10 -1.52 3.36 1.37; H11 -2.39 2.72 1.55; Mo(s) -0.96 0.18 -1.48; Mo(s) 1.08 -1.78 -1.41; Mo(s) 2.00 0.65 -0.68; Mo(s) -0.04 2.56 -0.56; Mo(s) -2.97 -0.66 0.03; Mo(s) -0.92 -2.47 0.05; Mo(s) -1.93 4.46 -0.72; Mo(s) -1.02 6.72 0.15; Mo(s) 1.09 4.95 0.00"}}, "run_times": ["a search for a fragment's poses with the learned potential PET-MAD (77 atoms): 574 s on 16 vCPUs (AMD EPYC).", "a search for a step's saddles with the learned potential PET-MAD (77 atoms): 870 s on 16 vCPUs (AMD EPYC).", "rev-vdW-DF2 search for a saddle and its ends in our DFT code, with the learned potential PET-MAD choosing the steps (77 atoms): 747 s on 16 vCPUs (AMD EPYC).", "rev-vdW-DF2 relaxation of a slab in our DFT code (66 atoms): 29 s on 16 vCPUs (AMD EPYC).", "rev-vdW-DF2 single point on a slab in our DFT code, with a search for lower electronic states, 3 runs (66 to 77 atoms): 16 to 943 s each on 16 vCPUs (AMD EPYC, Intel Xeon).", "r²SCAN+rVV10 single point on a slab in our DFT code, with a search for lower electronic states, 2 runs (66 to 77 atoms): 117 to 164 s each on 16 vCPUs (AMD EPYC).", "optB88-vdW single point on a slab in our DFT code, with a search for lower electronic states, 2 runs (66 to 77 atoms): 36 to 73 s each on 16 vCPUs (AMD EPYC).", "RPBE single point on a slab in our DFT code, with a search for lower electronic states, 2 runs (66 to 77 atoms): 34 to 51 s each on 16 vCPUs (AMD EPYC).", "searches for saddles and their ends with a learned potential, and not DFT (77 atoms): 33 s on one shared H100.", "rev-vdW-DF2 force constants of an adsorbate by finite differences in our DFT code, 2 runs (77 atoms): 539 to 659 s each on 16 vCPUs (AMD EPYC, Intel Xeon)."]}